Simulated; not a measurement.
{"formula": "Mg2CoGe2", "space_group": "C2/m", "property": "relaxed structure and formation energy", "method": {"name": "r²SCAN", "program": "dft", "known_error": "On magnetic metals in our tests, it missed measured formation enthalpies by 0.08 eV per atom and volumes by 2% on average. Its competing phases and elements may have used any of our builds. Put on one zero, their energies agreed within 0.13 meV per atom in nine of ten, but about one magnetic run in fifty ended in another state."}, "notes": ["A learned potential took the relaxation's first steps, and DFT finished it. No distortion of lower symmetry was looked for, except any that an order of spins or orbitals brings, so the crystal may be unstable against one.", "The hull is built from a list of measured and predicted phases of these elements, in the same method. Most of those were relaxed by a learned potential and then loosely by DFT, which in a few left the potential's cell as it was.", "In our tests the cohesive energies of 22 transition metals missed by 0.4 eV per atom on average, and a compound carries its elements' errors in proportion.", "The states at the Fermi level are averaged over about 0.1 eV.", "A label such as Mg1 counts that element's sites, in the structure's order.", "The formation energy is relative to hcp Mg, ferromagnetic fcc Co (lower in r²SCAN than its usual form) and diamond Ge.", "Our list of phases has no other structure of this formula, so none was compared.", "r²SCAN puts the magnetic metals Cr, Fe and Co too low in energy beside many of their compounds, so one that has been made can seem unstable, most of all where that element is among its competing phases. In our tests, the formation energies of CoSb, Co₂P, Zr₂Co, HfCo₂, FeGe, FeSi and Cr₃Si lay about 0.1 to 0.2 eV per atom above measured ones, but those of Pt's alloys with Cr or Fe (CrPt₃, FePt, FePt₃ and Fe₃Pt) lay about as far below."], "caution": "Some of these results are doubtful; see the notes after them.", "values": {"formation_energy_eV_per_atom": -0.185, "energy_above_hull_meV_per_atom": 68, "cohesive_energy_eV_per_atom": 3.37, "band_gap_eV": 0.0, "states_at_fermi_level_per_eV_per_atom": 0.35, "unenhanced_sommerfeld_coefficient_mJ_per_K2_per_mol_of_atoms": 0.82, "density_g_per_cm3": 5.02, "volume_Å3_per_atom": 16.72, "magnetic_order": "antiferromagnetic", "kind_of_order_is_decided_in_this_method": true, "net_moment_μB_per_formula_unit": 0.0, "dimensions_of_bonding": 3, "is_polar": false, "nearest_neighbours_Å": {"Co–Ge": 2.3, "Mg–Ge": 2.75}, "neighbours": {"Mg1": "7 Ge at 2.77 to 3.09 Å, 4 Co (1 at 2.85, 2 at 2.88 and 1 at 2.91 Å) and 4 Mg (1 at 3.25, 1 at 3.43 and 2 at 3.45 Å)", "Mg2": "6 Ge at 2.75 to 2.91 Å, 2 Co at 3.12 Å and 6 Mg at 3.26 to 3.45 Å", "Co": "4 Ge (2 at 2.30, 1 at 2.34 and 1 at 2.37 Å), 6 Mg at 2.85 to 3.12 Å and 2 Co at 3.08 Å", "Ge1": "3 Co (2 at 2.30 and 1 at 2.34 Å), 1 Ge at 2.58 Å and 6 Mg at 2.75 to 3.09 Å", "Ge2": "1 Co at 2.37 Å, 1 Ge at 2.55 Å and 7 Mg at 2.77 to 2.91 Å"}, "lowest_mixture_of_other_formulas": [{"formula": "Mg2Ge", "space_group": "Fm-3m", "share_of_atoms": 0.6, "formation_energy_eV_per_atom": -0.351, "structure_is_from": "the Materials Project"}, {"formula": "CoGe", "space_group": "Pnma", "share_of_atoms": 0.4, "formation_energy_eV_per_atom": -0.104, "structure_is_by_analogy": true}], "energy_above_that_mixture_meV_per_atom": 68}, "structure": {"cell": {"a": 9.815, "b": 4.061, "c": 9.539, "beta": 118.43}, "sites": [["Mg", "4i", -0.0012, 0, 0.1699], ["Mg", "4i", 0.1885, 0, 0.6044], ["Co", "4i", 0.2757, 0, 0.1314], ["Ge", "4i", 0.3506, 0, 0.932], ["Ge", "4i", 0.4871, 0, 0.6267]], "relaxed_in": "r²SCAN", "before_relaxation": {"source": "a calculated one from the Alexandria database", "space_group": "C2/m", "cell": {"a": 9.818, "b": 4.085, "c": 9.636, "beta": 117.84}, "sites": [["Mg", "4i", 0.0008, 0, 0.17], ["Mg", "4i", 0.1889, 0, 0.607], ["Co", "4i", 0.2776, 0, 0.1378], ["Ge", "4i", 0.3494, 0, 0.9343], ["Ge", "4i", 0.4854, 0, 0.6265]]}}, "notes_on_the_results": {"notes": ["The relaxed crystal is itself among the listed phases, one from Alexandria.", "DFT often gives a metal weak moments that the real one lacks, so this one's may not be real."]}, "run_times": {"relaxation_and_ground_state": ["The learned potential PET-OMat, first guess at the structure, which DFT may not use (10 atoms): 8 s on 4 vCPUs (Intel Xeon).", "r²SCAN single point, 3 runs (10 atoms): from 14 s (240 k-points, light settings) to 22 s (64 k-points, spin-polarised) on 4 vCPUs (AMD EPYC), summing to 55 s.", "r²SCAN single point, 23 runs (spin-polarised): from 10 s (10 atoms, 240 k-points, light settings) to 57 s (20 atoms, 288 k-points) on 16 vCPUs (AMD EPYC), summing to 9.3 min.", "r²SCAN relaxation, 6 runs: from 12 s (10 atoms, 288 k-points, 4 steps) to 72 s (10 atoms, 576 k-points, spin-polarised, 5 steps) on 16 vCPUs (AMD EPYC), summing to 4.0 min.", "r²SCAN single point (10 atoms, 240 k-points, spin-polarised, light settings): 90 s on 16 vCPUs (AMD EPYC).", "r²SCAN single point with band energies (20 atoms, 288 k-points, bands at 364 k-points, spin-polarised): 2.9 min on 16 vCPUs (AMD EPYC).", "Together these used 4.8 vCPU-hours."]}}